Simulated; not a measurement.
{"formula": "K2NaZnH5", "space_group": "I4/mcm", "property": "refractive index and optical absorption", "method": {"name": "r²SCAN by independent particles, moved to HSE06's gap, without excitons, local fields, phonons or spin–orbit coupling", "program": "dft", "known_error": "In our tests on 54 crystals with direct gaps over 1.2 eV, it missed the refractive index measured below the gap by 3% on average, while Abbe numbers were about a quarter too high, and absorption near the edge was often only half the measured."}, "notes": ["The remaining notes are on the crystal's structure and ground state.", "The gap in r²SCAN is typically 20 to 30% too narrow, by our tests."], "structure": {"cell": {"a": 7.46, "c": 10.483}, "sites": [["K", "8h", 0.1813, 0.6813, 0], ["Na", "4a", 0, 0, 0.25], ["Zn", "4b", 0, 0.5, 0.25], ["H", "4c", 0, 0, 0], ["H", "16l", 0.1259, 0.6259, 0.3402]], "relaxed_in": "r²SCAN", "starting_structure": "a calculated one from the Alexandria database"}, "values": {"refractive_index_at_long_wavelengths": 1.69, "electronic_permittivity": 2.87, "refractive_index_at_589_nm": 1.74, "refractive_index_at_589_nm_by_polarisation": {"across c": 1.73, "along c": 1.76}, "birefringence_at_long_wavelengths": 0.015, "birefringence_at_589_nm": 0.021, "abbe_number": 21, "onset_of_direct_absorption_at_1_per_μm_eV": 4.19, "onset_above_band_gap_eV": 0.15, "onset_of_direct_absorption_at_10_per_μm_eV": 5.16, "direct_absorption_at_589_nm_per_μm": 0, "efficiency_of_an_ideal_solar_cell_0.5_μm_thick_by_direct_absorption_percent": 0.0}, "ground_state": {"method": "r²SCAN", "program": "dft", "energy_above_hull_meV_per_atom": 62, "magnetic_order": "none"}, "notes_on_the_results": {"notes": ["Every transition is moved up by 0.52 eV, which makes the least direct gap 4.12 eV, as in HSE06. The band gap in HSE06 is 4.04 eV, and without phonons nothing is absorbed between the two.", "The transition across r²SCAN's least direct gap, at Γ, is allowed: its Kane energy 2|p|²/m is 1.06 eV, as a mean over polarisations (0.00 across c and 3.2 along c).", "Some polarisation reaches 1 per μm at 4.13 eV, and at 4.96 eV all of them do, a spread of 0.83 eV. By axis, it is first reached at 4.96 eV across c and 4.13 eV along c.", "Up to 11 eV, the mean ε₂, smoothed by 0.1 eV, has a peak of 5.3 at 7.1 eV.", "The onsets share the error of HSE06's gap. In our tests on crystals other than halides to which it gave 4 to 6 eV, HSE06 missed 14 measured band gaps by 0.4 eV on average, nearly always too narrow, and 28 edges of absorption by as much, either way."]}, "run_times": {"this_property": ["HSE06 single point with band energies (18 atoms, 16 k-points, bands at 2 k-points): 17 s on 16 vCPUs (Intel Xeon).", "r²SCAN single point with independent-particle optics (18 atoms, 75 k-points, 104 bands, k·p interpolation between the k-points): 71 s on 4 vCPUs (Intel Xeon).", "r²SCAN single point with independent-particle optics (18 atoms, 75 k-points, 1 k-point for the optics, 34 empty bands): 18 s on 4 vCPUs (Intel Xeon).", "Together these used 10 vCPU-minutes."]}}